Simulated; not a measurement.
{"material": "amorphous SiO₂/largely crystalline HfO₂ with an oxide layer of 75% Nb and 25% Be", "family": "dipole layers between amorphous silica and largely crystalline hafnia", "design": {"dopant": "Nb", "codopant": "Be", "share": 25}, "added_cations_1e14_per_cm2": {"Be": 1.81, "Nb": 5.44}, "method": "Learned potentials made this structure. NEP89 quenched the two films, and PET-MAD relaxed them, and then, with every mass set to 25 u, melted the middle of the stack at 5000 K, held it at 3200 K for 4.5 ps, cooled it to 1400 K in 9 ps and then to 100 K, and relaxed it. r²SCAN at 500 eV (PAW, Γ point, dipole correction) then relaxed it for up to 12 steps, towards 0.12 eV/Å. Atoms tagged 0 stayed where the potentials put them, and those tagged 2 moved as one body. The undoped stacks' and crystalline oxides' values were calculated beforehand in the DFT code, with the same PAW files. A threshold shift is the vacuum step of a blank, which is the same stack with a layer of HfO₂, less this stack's.", "check_against_measurements": "This method missed its check: for six elements, differences between mean shifts were 0.32 V off, where 0.25 was allowed and predicting no change gives 0.44. That supports a large change's direction, and not its size. The other quantities are unchecked. No measured shift was compared for Be. No measured shift was compared for Nb.", "limits": "There is no silicon channel, gate metal or fixed charge, and the layer was put at the interface by hand. The potentials have no explicit long-range electrostatics. PET-MAD's energies favour large dipoles more than r²SCAN's do, so it probably exaggerates differences between layers. The slab's free faces can set its gap. The melt's height is fixed by an assumed volume for each oxide, which the added thickness mostly repeats.", "note": "This is one small glass. Its step scatters from glass to glass by 0.6 to 1.2 V, depending on the layer, so only the mean of many is a prediction. A state's shares are as the DFT code divides it among the atoms, and another division would give other shares.", "zero_of_the_shifts": "The blank only adds HfO₂ to HfO₂, which should shift nothing, yet its vacuum step lies 0.26 ± 0.05 V from that of the stack with no layer, for an unknown cause. So the zero of these shifts is unsure by about that much, and those from the blank were mostly more negative than the measured ones. This layer's mean shift is negative from the blank and positive from the stack with no layer, so the calculation doesn't show which way it moves a threshold.", "threshold_shift_of_all_cells_V": {"mean": -0.161, "standard_error": 0.064, "cells": 128, "mean_from_the_stack_with_no_layer": 0.104}, "r2SCAN": {"vacuum_step_hafnia_less_silica_eV": -2.011, "slab_gap_eV": 3.458, "highest_filled_state_shares": {"Si": 0.0, "O": 0.95, "Hf": 0.05, "Nb": 0.0, "Be": 0.0}, "lowest_empty_state_shares": {"Si": 0.0, "O": 0.34, "Hf": 0.08, "Nb": 0.58, "Be": 0.0}, "threshold_shift_V": 0.317, "largest_force_left_eV_per_angstrom": 0.078, "dopants": {"Be": {"effective_coordination_number": 3.42, "oxygen_bond_angstrom": 1.587, "share_of_its_oxygens_on_Si": 0.57, "share_of_its_oxygens_on_Hf": 0.71}, "Nb": {"effective_coordination_number": 4.86, "oxygen_bond_angstrom": 1.922, "share_of_its_oxygens_on_Si": 0.4, "share_of_its_oxygens_on_Hf": 0.48}}, "Si_O_Si_bridges": 38, "oxygens_on_one_Si": 20, "O_O_bonds": 0}, "structure_from_the_learned_potentials": {"cell_angstrom": [10.5, 10.5, 29.0], "elements": "Si O O O O O Si O O O O O Si Si O Si O O O Si O O O Si O Si Si Si O O Si Si O Si Si Si O O O Si Si O Si O O Si O O O O O Si O Si O O O O Si O Si O Si O O O O O O O O O O O O O O O Hf Hf O O O O O Hf Hf Hf Hf O O O O O O O Hf O Hf Hf O Hf O Hf Hf O O O O O Hf O O O O O O Hf O O O Hf O O Hf Hf O Hf O O Hf O Hf Hf O Hf O O O O O O Hf Hf O O O Nb O O O Nb O Nb O O Nb Be O O O O Be Nb O Nb O O O", "tags": "1101111100111111100001001000011101100010000010000010101010100010111001111112221212212121112122112122222122211121121221121211111222122122111222111111111111111111111111111", "positions_angstrom": [[9.908, 4.444, 14.645], [2.539, 5.808, 12.856], [5.498, 1.942, 7.65], [5.455, 6.899, 11.478], [9.429, 8.606, 15.807], [3.576, 7.692, 9.848], [2.442, 6.726, 9.266], [6.073, 1.216, 11.423], [8.62, 5.064, 6.551], [3.021, 6.167, 7.857], [3.5, 0.907, 12.132], [9.436, 3.986, 11.053], [5.019, 8.07, 10.434], [2.654, 0.633, 16.046], [1.749, 3.458, 11.688], [6.433, 2.167, 18.082], [6.828, 4.643, 10.893], [2.45, 4.68, 5.648], [6.457, 4.384, 7.88], [3.416, 8.642, 6.112], [3.221, 0.674, 7.29], [8.354, 5.709, 9.091], [1.993, 8.897, 6.908], [6.089, 3.212, 6.828], [6.404, 5.593, 16.76], [8.752, 9.887, 7.173], [2.376, 6.126, 6.342], [6.188, 8.374, 7.663], [5.011, 3.895, 5.825], [4.03, 1.323, 9.704], [2.675, 4.779, 11.591], [4.615, 0.611, 11.039], [9.232, 0.253, 5.873], [8.364, 5.127, 10.617], [9.017, 7.005, 13.046], [0.744, 7.982, 7.434], [3.233, 3.182, 7.643], [9.786, 8.64, 7.345], [1.08, 7.562, 8.969], [7.53, 5.58, 7.667], [8.826, 3.444, 6.452], [0.48, 1.343, 7.491], [0.002, 1.269, 5.931], [3.533, 9.895, 5.081], [2.117, 5.537, 10.278], [3.462, 3.5, 6.044], [7.404, 2.807, 5.98], [4.726, 8.61, 7.045], [8.807, 0.345, 8.492], [3.287, 2.171, 5.137], [4.274, 4.496, 11.459], [3.953, 1.818, 8.192], [9.868, 8.352, 12.896], [2.821, 0.724, 5.684], [1.008, 0.973, 12.757], [9.991, 2.781, 5.524], [6.988, 2.734, 16.667], [9.069, 2.975, 7.994], [5.665, 5.286, 11.813], [6.768, 6.92, 7.245], [9.789, 1.638, 8.551], [0.836, 6.633, 6.504], [2.406, 0.222, 13.083], [7.237, 9.408, 6.999], [4.81, 9.511, 11.104], [10.443, 1.785, 10.027], [4.558, 4.3, 15.601], [3.229, 7.18, 5.431], [1.272, 0.677, 5.17], [8.628, 6.388, 11.63], [1.13, 0.016, 15.979], [6.117, 8.342, 9.273], [9.526, 10.084, 18.028], [8.69, 5.374, 20.264], [0.713, 8.48, 19.908], [9.98, 5.443, 23.869], [1.923, 5.449, 23.909], [7.491, 3.7, 22.101], [3.764, 0.292, 19.178], [0.775, 0.193, 23.489], [8.845, 1.488, 12.281], [10.017, 3.692, 21.912], [1.924, 8.942, 23.909], [3.614, 4.494, 17.922], [4.724, 5.455, 23.85], [0.006, 0.031, 19.835], [3.355, 8.947, 22.374], [0.068, 6.924, 16.327], [10.154, 3.85, 19.655], [7.328, 0.924, 18.495], [4.726, 1.954, 23.852], [6.498, 2.327, 13.993], [10.017, 7.194, 21.913], [4.766, 7.199, 21.892], [1.149, 7.807, 14.785], [9.192, 6.642, 17.827], [8.608, 5.45, 22.397], [3.412, 8.691, 20.196], [8.607, 1.95, 22.396], [0.775, 7.195, 23.491], [7.493, 7.202, 22.101], [6.016, 0.203, 23.484], [4.725, 8.952, 23.848], [2.182, 7.098, 19.462], [0.776, 3.694, 23.491], [2.237, 0.195, 22.091], [4.765, 3.698, 21.896], [6.87, 9.031, 16.608], [0.65, 5.78, 19.832], [4.612, 7.335, 15.204], [6.017, 3.701, 23.484], [6.523, 3.436, 19.123], [8.55, 0.257, 14.84], [7.165, 5.452, 23.913], [3.564, 2.069, 20.304], [2.239, 3.698, 22.094], [9.98, 8.951, 23.868], [9.639, 7.213, 19.752], [3.357, 5.546, 20.3], [1.927, 1.944, 23.908], [6.089, 5.095, 13.355], [6.017, 7.202, 23.481], [5.786, 5.534, 19.776], [3.5, 10.444, 17.194], [2.885, 7.151, 14.187], [6.398, 4.041, 15.006], [7.167, 7.434, 19.095], [3.356, 1.947, 22.377], [7.168, 1.954, 23.919], [7.489, 0.204, 22.102], [4.528, 3.796, 19.703], [7.165, 8.954, 23.914], [3.355, 5.45, 22.376], [7.422, 9.456, 18.558], [2.236, 7.197, 22.089], [8.607, 8.953, 22.395], [9.731, 1.926, 20.057], [8.879, 3.956, 18.108], [1.391, 7.26, 17.643], [4.764, 0.2, 21.895], [9.985, 1.944, 23.865], [10.015, 0.191, 21.91], [5.218, 7.488, 19.847], [7.416, 5.364, 18.562], [4.114, 7.088, 18.17], [2.655, 5.83, 15.813], [1.772, 0.416, 19.2], [9.833, 0.276, 16.283], [2.169, 9.072, 12.991], [7.718, 7.308, 14.017], [9.842, 5.957, 14.024], [7.209, 1.039, 12.934], [1.168, 3.59, 18.276], [0.059, 2.513, 11.817], [10.368, 3.341, 13.627], [4.851, 1.904, 18.259], [4.516, 6.042, 16.566], [8.592, 3.176, 16.736], [9.686, 2.041, 16.549], [8.491, 4.149, 15.37], [3.146, 0.398, 14.538], [5.576, 9.503, 19.282], [0.724, 8.599, 13.486], [7.679, 8.95, 14.96], [2.453, 2.274, 16.184], [2.148, 3.985, 16.807], [6.667, 9.808, 13.546], [8.737, 9.102, 20.227], [0.412, 4.782, 15.927]]}, "structure_after_r2SCAN": {"cell_angstrom": [10.5, 10.5, 29.0], "elements": "Si O O O O O Si O O O O O Si Si O Si O O O Si O O O Si O Si Si Si O O Si Si O Si Si Si O O O Si Si O Si O O Si O O O O O Si O Si O O O O Si O Si O Si O O O O O O O O O O O O O O O Hf Hf O O O O O Hf Hf Hf Hf O O O O O O O Hf O Hf Hf O Hf O Hf Hf O O O O O Hf O O O O O O Hf O O O Hf O O Hf Hf O Hf O O Hf O Hf Hf O Hf O O O O O O Hf Hf O O O Nb O O O Nb O Nb O O Nb Be O O O O Be Nb O Nb O O O", "tags": "1101111100111111100001001000011101100010000010000010101010100010111001111112221212212121112122112122222122211121121221121211111222122122111222111111111111111111111111111", "positions_angstrom": [[9.471, 4.832, 14.633], [2.25, 6.144, 12.825], [5.498, 1.942, 7.65], [5.295, 7.094, 11.468], [8.938, 9.126, 15.755], [3.501, 7.84, 9.775], [2.431, 6.779, 9.24], [5.814, 1.5, 11.484], [8.62, 5.064, 6.551], [3.021, 6.167, 7.857], [3.26, 1.008, 12.134], [9.289, 4.291, 11.079], [4.924, 8.24, 10.393], [2.158, 1.137, 16.056], [1.54, 3.702, 11.843], [5.898, 2.722, 18.188], [6.648, 4.839, 10.96], [2.45, 4.68, 5.648], [6.457, 4.384, 7.88], [3.416, 8.642, 6.112], [3.221, 0.674, 7.29], [8.27, 5.814, 9.104], [1.993, 8.897, 6.908], [6.089, 3.212, 6.828], [5.929, 6.116, 16.735], [8.752, 9.887, 7.173], [2.376, 6.126, 6.342], [6.188, 8.374, 7.663], [5.011, 3.895, 5.825], [3.889, 1.416, 9.717], [2.503, 4.989, 11.692], [4.432, 0.76, 11.084], [9.232, 0.253, 5.873], [8.164, 5.375, 10.657], [8.607, 7.412, 13.002], [0.744, 7.982, 7.434], [3.233, 3.182, 7.643], [9.786, 8.64, 7.345], [1.043, 7.57, 8.966], [7.53, 5.58, 7.667], [8.826, 3.444, 6.452], [0.48, 1.343, 7.491], [0.002, 1.269, 5.931], [3.533, 9.895, 5.081], [2.119, 5.602, 10.257], [3.462, 3.5, 6.044], [7.404, 2.807, 5.98], [4.726, 8.61, 7.045], [8.807, 0.345, 8.492], [3.287, 2.171, 5.137], [4.104, 4.678, 11.69], [3.953, 1.818, 8.192], [9.481, 8.742, 12.827], [2.821, 0.724, 5.684], [0.713, 1.286, 12.799], [9.991, 2.781, 5.524], [6.503, 3.203, 16.76], [9.069, 2.975, 7.994], [5.491, 5.519, 11.876], [6.768, 6.92, 7.245], [9.789, 1.638, 8.551], [0.836, 6.633, 6.504], [2.101, 0.537, 13.122], [7.237, 9.408, 6.999], [4.722, 9.68, 11.068], [10.31, 1.946, 10.076], [4.129, 4.775, 15.604], [3.229, 7.18, 5.431], [1.272, 0.677, 5.17], [8.32, 6.706, 11.6], [0.643, 0.506, 15.949], [6.079, 8.422, 9.273], [8.915, 10.62, 17.987], [8.086, 6.0, 20.257], [0.074, 9.099, 19.802], [9.292, 6.105, 23.847], [1.235, 6.111, 23.886], [6.803, 4.363, 22.078], [3.146, 0.898, 19.23], [0.087, 0.855, 23.467], [8.552, 1.905, 12.298], [9.329, 4.354, 21.89], [1.236, 9.604, 23.886], [3.122, 5.052, 17.899], [4.037, 6.117, 23.828], [-0.636, 0.672, 19.791], [2.667, 9.61, 22.352], [-0.527, 7.392, 16.286], [9.606, 4.5, 19.653], [6.777, 1.509, 18.712], [4.038, 2.616, 23.83], [6.105, 2.752, 14.015], [9.329, 7.857, 21.89], [4.078, 7.862, 21.87], [0.654, 8.148, 14.76], [8.614, 7.222, 17.821], [7.92, 6.112, 22.374], [2.763, 9.318, 20.157], [7.92, 2.613, 22.374], [0.087, 7.857, 23.469], [6.805, 7.864, 22.079], [5.328, 0.865, 23.462], [4.037, 9.614, 23.826], [1.55, 7.722, 19.391], [0.089, 4.356, 23.469], [1.549, 0.857, 22.068], [4.077, 4.36, 21.874], [6.348, 9.591, 16.576], [0.041, 6.433, 19.84], [4.125, 7.798, 15.154], [5.33, 4.364, 23.461], [5.957, 4.049, 19.156], [8.068, 0.727, 14.773], [6.477, 6.114, 23.891], [2.895, 2.727, 20.288], [1.552, 4.36, 22.072], [9.292, 9.613, 23.846], [8.995, 7.856, 19.741], [2.75, 6.215, 20.265], [1.239, 2.606, 23.886], [5.94, 5.486, 13.415], [5.33, 7.864, 23.458], [5.203, 6.134, 19.805], [2.954, 10.991, 17.265], [2.422, 7.54, 14.141], [5.975, 4.443, 15.072], [6.562, 8.021, 19.077], [2.668, 2.609, 22.354], [6.48, 2.616, 23.896], [6.801, 0.866, 22.08], [3.946, 4.416, 19.705], [6.477, 9.616, 23.892], [2.668, 6.112, 22.354], [6.781, 10.039, 18.539], [1.549, 7.86, 22.067], [7.919, 9.615, 22.373], [9.201, 2.578, 20.015], [8.346, 4.555, 18.108], [0.842, 7.729, 17.546], [4.076, 0.863, 21.873], [9.297, 2.606, 23.843], [9.328, 0.853, 21.887], [4.58, 8.067, 19.819], [6.84, 5.951, 18.572], [3.57, 7.651, 18.103], [2.202, 6.255, 15.777], [1.144, 1.028, 19.195], [9.339, 0.752, 16.249], [1.806, 9.399, 13.061], [7.303, 7.792, 13.946], [9.354, 6.348, 14.022], [6.924, 1.48, 13.014], [0.658, 4.209, 18.3], [-0.188, 2.807, 11.832], [10.016, 3.72, 13.671], [4.312, 2.468, 18.329], [4.036, 6.534, 16.549], [8.104, 3.671, 16.798], [9.164, 2.501, 16.595], [8.062, 4.557, 15.394], [2.753, 0.838, 14.593], [4.958, 10.081, 19.291], [0.3, 8.982, 13.485], [7.165, 9.407, 14.926], [1.944, 2.775, 16.198], [1.642, 4.498, 16.809], [6.202, 10.253, 13.532], [8.09, 9.734, 20.217], [-0.061, 5.253, 15.927]]}, "run_times": ["melt and quench of 2 cells with the learned potential PET-MAD, 64 runs (169 atoms): 3,645 to 6,798 s each on 4 vCPUs (AMD EPYC).", "r²SCAN relaxation, 128 runs (169 atoms): 113 to 1,267 s each on 16 vCPUs (AMD EPYC, Intel Xeon).", "HSE06 single point, 4 runs (169 atoms): 490 to 841 s each on 16 vCPUs (AMD EPYC, Intel Xeon)."]}